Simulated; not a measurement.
{"formula": "Li4GeS4", "space_group": "Pnma", "property": "relaxed structure and ground state", "method": {"name": "r²SCANh", "program": "dft", "in_general": "The crystal is relaxed with density functional theory in a plane-wave PAW code, using r²SCANh, a hybrid of r²SCAN with a tenth of exact exchange, with spin. DFT starts from a learned potential's guess (PET-MAD or PET-OMat) where that lies near the starting structure, and from the starting structure too where the guess goes far. A few collinear magnetic orders are tried wherever a moment survives, and the relaxation keeps the starting symmetry unless such an order lowers it. All this is at 0 K, for perfectly ordered crystals, without zero-point energy, spin–orbit coupling, a Hubbard U or long-range dispersion forces. Here r²SCAN relaxes each crystal first and searches its magnetic orders. r²SCANh then relaxes it again on a coarser k-mesh, and its energy is corrected to the usual mesh by the change that r²SCAN shows between the two. That leaves an error of about 2 meV per atom in an insulator, and up to 20 in a metal. Where both functionals give a crystal no moments and a gap of over 0.15 eV, and r²SCAN shows that the coarser mesh displaces its structure, that is corrected in the same way."}, "structure": {"cell": {"a": 14.045, "b": 7.732, "c": 6.162}, "sites": [["Li", "4a", 0, 0, 0], ["Li", "4c", 0.0872, 0.25, 0.3717], ["Li", "8d", 0.1779, 0.5013, 0.814], ["Ge", "4c", 0.4115, 0.25, 0.8513], ["S", "4c", 0.0621, 0.25, 0.7681], ["S", "4c", 0.4139, 0.25, 0.209], ["S", "8d", 0.1561, 0.5146, 0.2192]], "relaxed_in": "r²SCANh", "starting_structure": "a measured one from the Crystallography Open Database", "before_relaxation": {"space_group": "Pnma", "cell": {"a": 14.034, "b": 7.755, "c": 6.15}, "sites": [["Li", "4a", 0, 0, 0], ["Li", "4c", 0.0873, 0.25, 0.3685], ["Li", "8d", 0.1768, 0.5027, 0.8003], ["Ge", "4c", 0.4108, 0.25, 0.8506], ["S", "4c", 0.061, 0.25, 0.7685], ["S", "4c", 0.4129, 0.25, 0.2034], ["S", "8d", 0.1572, 0.5149, 0.2242]]}}, "values": {"volume_Å3_per_atom": 18.59, "density_g_per_cm3": 2.27, "formation_energy_eV_per_atom": -1.234, "band_gap_eV": 3.64, "least_direct_gap_eV": 3.7, "magnetic_order": "none"}, "measured": ["Measured at an unlisted temperature: a = 14.034 Å, b = 7.755 Å and c = 6.150 Å (Solid State Ionics 154, 789, 2002; COD 1531922). The relaxed volume is the same. In the measured cell, the relaxed fractional coordinates put every atom within 0.09 Å of its measured place."], "notes_on_the_results": {"notes": ["Relaxed Li₄GeS₄: space group Pnma, 36 atoms in the primitive cell, 18.59 Å³ per atom, 2.27 g/cm³", "Neighbours: Li1 has 6 S (2 at 2.56, 2 at 2.58 and 2 at 2.90 Å) and 2 Li at 2.75 Å [LiS₆ octahedron, uneven bonds, angles 87 to 93°]. Li2 and Li3 have 4 S at 2.40 to 2.55 Å [LiS₄, with angles of 93 to 124°]. Ge has 4 S (1 at 2.20, 2 at 2.21 and 1 at 2.24 Å) [GeS₄ tetrahedron]. S1 has 1 Ge at 2.24 Å and 5 Li (1 at 2.47, 2 at 2.55 and 2 at 2.56 Å). S2 has 1 Ge at 2.20 Å and 5 Li (2 at 2.40, 1 at 2.48 and 2 at 2.90 Å). S3 has 1 Ge at 2.21 Å and 4 Li at 2.41 to 2.58 Å. The shortest Li–Ge distance is 3.00 Å.", "Formation energy: −1.234 eV per atom, from bcc Li (space group Im-3m), Ge (space group Fd-3m) and orthorhombic S₈ (space group Fddd).", "Magnetism: no moments.", "r²SCAN had relaxed the crystal to 18.66 Å³ per atom.", "Band gap (r²SCANh): 3.64 eV, indirect, from Γ to a point near k = (0, 0, 0.32). The least direct gap is 3.70 eV, at Γ. On this structure r²SCAN's gap is 3.00 eV, and its least direct gap is 3.07 eV. Here k is in the reciprocal axes of the conventional cell."]}, "run_times": {"this_calculation": ["The learned potential PET-MAD, first guess at the structure, which DFT may not use (36 atoms): 14 s on 4 vCPUs (Intel Xeon).", "r²SCAN single point, 3 runs (36 atoms): from 7 s to 11 s (both of those: 60 k-points) on 16 vCPUs (AMD EPYC), summing to 29 s.", "r²SCAN single point (36 atoms, 8 k-points): 9 s on 4 vCPUs (AMD EPYC).", "r²SCAN relaxation (36 atoms, 18 k-points, 5 steps): 12 s on 16 vCPUs (AMD EPYC).", "r²SCANh relaxation (36 atoms, 8 k-points, 4 steps): 52 s on 16 vCPUs (AMD EPYC).", "r²SCAN single point with band energies, 3 runs (36 atoms, 18 k-points): from 7 s (bands at 18 k-points) to 11 s (bands at 7 k-points) on 16 vCPUs, summing to 27 s.", "r²SCANh single point with band energies (36 atoms, 8 k-points, bands at 2 k-points): 21 s on 16 vCPUs (AMD EPYC).", "Together these used 39 vCPU-minutes."]}}